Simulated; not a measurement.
{"formula": "CoPS3", "space_group": "C2/m", "property": "relaxed structure and ground state", "method": {"name": "RPBE", "program": "dft", "in_general": "The crystal is relaxed with density functional theory in a plane-wave PAW code, using RPBE, a GGA functional, with spin. DFT starts from a learned potential's guess (PET-MAD or PET-OMat) where that lies near the starting structure, and from the starting structure too where the guess goes far. A few collinear magnetic orders are tried wherever a moment survives, and the relaxation keeps the starting symmetry unless such an order lowers it. All this is at 0 K, for perfectly ordered crystals, without zero-point energy, spin–orbit coupling, a Hubbard U or long-range dispersion forces.", "caveats": ["The ground state's runs didn't search the filling of the open d or f shell, so a state of lower energy, perhaps with a gap, may have been missed."]}, "caution": "Some of these results are doubtful; see the notes after them.", "values": {"volume_Å3_per_atom": 24.0, "density_g_per_cm3": 2.57, "formation_energy_eV_per_atom": -0.168, "band_gap_eV": 0.0, "magnetic_order": "antiferromagnetic", "net_spin_moment_μB_per_formula_unit": 0.0, "largest_atomic_spin_moment_μB": 0.93}, "structure": {"cell": {"a": 5.838, "b": 10.111, "c": 8.59, "beta": 108.79}, "sites": [["Co", "4g", 0, 0.1665, 0], ["P", "4i", 0.4363, 0, 0.8658], ["S", "4i", 0.2322, 0, 0.1784], ["S", "8j", 0.2393, 0.176, 0.8215]], "relaxed_in": "RPBE", "starting_structure": "a calculated one from the Materials Project", "before_relaxation": {"space_group": "C2/m", "cell": {"a": 5.77, "b": 9.993, "c": 6.86, "beta": 106.34}, "sites": [["Co", "4g", 0, 0.1667, 0], ["P", "4i", 0.4443, 0, 0.8357], ["S", "4i", 0.2189, 0, 0.2182], ["S", "8j", 0.25, 0.1773, 0.7826]]}}, "notes_on_the_results": {"notes": ["Relaxed CoPS₃: space group C2/m, 10 atoms in the primitive cell, 24.00 Å³ per atom, 2.57 g/cm³", "Neighbours: Co has 6 S (2 at 2.38 and 4 at 2.39 Å) [CoS₆ octahedron, angles 87 to 96°]. P has 3 S at 2.09 Å and 1 P at 2.18 Å. S1 has 1 P at 2.09 Å and 2 Co at 2.38 Å. S2 has 1 P at 2.09 Å and 2 Co at 2.39 Å. The shortest Co–Co distance is 3.37 Å.", "The strongest bonds, judged by their lengths, form layers, and the shortest contact between those is S–S at 5.33 Å.", "DFT ends in this structure from a learned potential's guess, which lay near the starting structure.", "Formation energy: −0.168 eV per atom, from ferromagnetic hcp Co (space group P6_3/mmc), black P (space group Cmce; measured enthalpies usually start from red P or else from white P, which lies higher) and orthorhombic S₈ (space group Fddd).", "Magnetism: antiferromagnetic, with no net moment. Spins are opposed in 2/3 of the Co–Co pairs at 3.37 Å. The spins form (110) layers 1.6 to 3.2 Å apart, two up and two down. The moments within atomic spheres, whose radii are about 0.4 of each atom's shortest bond and so grow with it, are Co ±0.93 μB.", "This is the lowest state found from 21 collinear starts. On the structure relaxed from parallel spins, rougher runs with fewer k-points give the states these energies in meV per Co, by the share of Co–Co pairs that are opposed: this order (2/3 at 3.37 Å and half at 8.30 Å), −25; 2/3 at 3.37 Å and none at 8.30 Å, −24; 2/3 at 3.37 Å and all at 8.30 Å, −24; parallel, 0; all at 3.37 Å and all at 8.30 Å (0.7 μB on Co), +61. With each relaxed and with the full k-points, this state lies 23 meV per Co below parallel spins. The list leaves out further states, from 0.0 up.", "Band gap (RPBE): none, as the valence and conduction bands overlap, by at least 0.03 eV. The density of states at the Fermi level, averaged over about 0.1 eV, is 0.20 per eV per atom."], "on_the_method": {"caveats": ["Its layers, chains or molecules are all but unbound in this functional, so its volume probably depends on where the relaxation stopped."]}}, "run_times": {"this_calculation": ["The learned potential PET-OMat, first guess at the structure, which DFT may not use (10 atoms): 9 s on 4 vCPUs (AMD EPYC).", "RPBE single point, 12 runs (10 atoms): from 11 s (48 k-points, spin-polarised) to 37 s (144 k-points, spin-polarised, light settings) on 4 vCPUs (Intel Xeon), summing to 4.8 min.", "RPBE single point, 15 runs (20 atoms, spin-polarised, light settings): from 5 s to 49 s (both of those: 72 k-points) on 16 vCPUs, summing to 3.5 min.", "RPBE relaxation, 10 runs: from 10 s (10 atoms, 192 k-points, spin-polarised, 5 steps) to 2.8 min (20 atoms, 96 k-points, spin-polarised, 11 steps) on 16 vCPUs, summing to 6.9 min.", "RPBE single point with band energies, 3 runs (20 atoms, 216 k-points, spin-polarised): from 32 s (bands at 30 k-points) to 47 s (bands at 280 k-points) on 16 vCPUs (AMD EPYC), summing to 2.0 min.", "Together these used 3.6 vCPU-hours."]}}